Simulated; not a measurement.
{"formula": "Ba3Mn2TaO9", "space_group": "C2/m", "property": "infrared spectrum", "method": {"name": "r²SCAN+U (U = 1.7 eV on Mn), from the harmonic vibrations at Γ and the Born charges, with those charges from Berry phases, and with the electronic permittivity in HSE06", "program": "dft", "known_error": "In our tests of r²SCAN on 200 measured infrared and Raman lines of 41 crystals, half of the frequencies were within 1.6% and nine in ten within 7%, soft ones worst, but no intensity was compared with a measurement; none of those tests was on a magnet."}, "notes": ["In our tests HSE06's electronic permittivity was 5% below the measured one in MnO, and 7 to 25% below PBEsol+U's in four oxides.", "By symmetry, the optical modes are 9Ag + 6Bg, seen in Raman spectra alone; and 11Au + 16Bu, seen in infrared spectra alone.", "Only a few kinds of bond are examined in naming a mode's motion, so it may also stretch others.", "The lines are at their harmonic, transverse frequencies, and a negative one is imaginary. Stability away from Γ wasn't calculated. Intensities are areas, averaged over directions and for a mole of the formula as it's written. A relative one has the largest as 100, and is null where symmetry forbids the line. Brackets give the direction of the field that is absorbed. Only the main shares of the kinetic energy are given.", "The values leave out spin–orbit coupling.", "The remaining notes are on the crystal's structure and ground state.", "In our tests on oxides, the gap in r²SCAN with a U missed measured ones by 0.5 eV on average, and was about as often too wide as too narrow.", "r²SCAN+U can choose the wrong magnetic order, or give one to a crystal that really has none."], "caution": "Some of these results are doubtful; see the notes after them.", "structure": {"cell": {"a": 9.983, "b": 5.57, "c": 6.957, "beta": 92.72}, "sites": [["Ba", "2a", 0, 0, 0], ["Ba", "4i", 0.3324, 0, 0.674], ["Mn", "4i", 0.3347, 0, 0.1586], ["Ta", "2c", 0, 0, 0.5], ["O", "2b", 0, 0.5, 0], ["O", "4e", 0.25, 0.25, 0], ["O", "4i", 0.1589, 0, 0.3418], ["O", "8j", 0.0849, 0.2543, 0.6698]], "relaxed_in": "r²SCAN+U (U = 1.7 eV on Mn)", "starting_structure": "a calculated one from the Alexandria database"}, "values": {"infrared_active_lines": 27, "strongest_line_cm-1": null, "as_calculated_for_the_unstable_structure": {"strongest_line_cm-1": null, "its_intensity_km_per_mol": null, "total_intensity_km_per_mol": 29256, "highest_polar_longitudinal_frequency_cm-1": 717, "lines": [{"frequency_cm-1": -300, "symmetry": "Bu (⊥ b)", "relative_intensity": 100, "raman_active": false, "kinetic_energy": "O 97%", "motion": "stretches Mn–O"}, {"frequency_cm-1": 109, "symmetry": "Bu (⊥ b)", "relative_intensity": 0, "raman_active": false, "kinetic_energy": "Ba 87%"}, {"frequency_cm-1": 115, "symmetry": "Bu (⊥ b)", "relative_intensity": 0, "raman_active": false, "kinetic_energy": "Ba 81%"}, {"frequency_cm-1": 117, "symmetry": "Ag", "relative_intensity": null, "raman_active": true, "kinetic_energy": "Ba 97%"}, {"frequency_cm-1": 117, "symmetry": "Au (∥ b)", "relative_intensity": 0, "raman_active": false, "kinetic_energy": "Ba 84%"}, {"frequency_cm-1": 126, "symmetry": "Ag", "relative_intensity": null, "raman_active": true, "kinetic_energy": "Ba 95%"}, {"frequency_cm-1": 126, "symmetry": "Bg", "relative_intensity": null, "raman_active": true, "kinetic_energy": "Ba 95%"}, {"frequency_cm-1": 154, "symmetry": "Au (∥ b)", "relative_intensity": 0, "raman_active": false, "kinetic_energy": "Ba 55%, Ta 29%"}, {"frequency_cm-1": 157, "symmetry": "Bu (⊥ b)", "relative_intensity": 4, "raman_active": false, "kinetic_energy": "Ba 55%, Ta 26%"}, {"frequency_cm-1": 160, "symmetry": "Bu (⊥ b)", "relative_intensity": 4, "raman_active": false, "kinetic_energy": "Ba 57%, Ta 17%"}, {"frequency_cm-1": 187, "symmetry": "Bu (⊥ b)", "relative_intensity": 4, "raman_active": false, "kinetic_energy": "Mn 54%, O 30%"}, {"frequency_cm-1": 195, "symmetry": "Au (∥ b)", "relative_intensity": 4, "raman_active": false, "kinetic_energy": "O 78%"}, {"frequency_cm-1": 211, "symmetry": "Ag", "relative_intensity": null, "raman_active": true, "kinetic_energy": "O 72%, Mn 24%"}, {"frequency_cm-1": 213, "symmetry": "Bg", "relative_intensity": null, "raman_active": true, "kinetic_energy": "O 84%"}, {"frequency_cm-1": 224, "symmetry": "Bg", "relative_intensity": null, "raman_active": true, "kinetic_energy": "O 99%"}, {"frequency_cm-1": 226, "symmetry": "Au (∥ b)", "relative_intensity": 6, "raman_active": false, "kinetic_energy": "O 87%"}, {"frequency_cm-1": 234, "symmetry": "Bu (⊥ b)", "relative_intensity": 63, "raman_active": false, "kinetic_energy": "O 54%, Ta 33%"}, {"frequency_cm-1": 245, "symmetry": "Au (∥ b)", "relative_intensity": 68, "raman_active": false, "kinetic_energy": "O 70%, Ta 26%"}, {"frequency_cm-1": 255, "symmetry": "Bu (⊥ b)", "relative_intensity": 58, "raman_active": false, "kinetic_energy": "O 68%, Mn 31%"}, {"frequency_cm-1": 279, "symmetry": "Bu (⊥ b)", "relative_intensity": 69, "raman_active": false, "kinetic_energy": "O 58%, Ta 31%"}, {"frequency_cm-1": 289, "symmetry": "Au (∥ b)", "relative_intensity": 1, "raman_active": false, "kinetic_energy": "O 99%"}, {"frequency_cm-1": 289, "symmetry": "Ag", "relative_intensity": null, "raman_active": true, "kinetic_energy": "Mn 71%, O 27%"}, {"frequency_cm-1": 306, "symmetry": "Au (∥ b)", "relative_intensity": 10, "raman_active": false, "kinetic_energy": "O 95%"}, {"frequency_cm-1": 307, "symmetry": "Bu (⊥ b)", "relative_intensity": 9, "raman_active": false, "kinetic_energy": "O 76%, Mn 20%"}, {"frequency_cm-1": 314, "symmetry": "Au (∥ b)", "relative_intensity": 32, "raman_active": false, "kinetic_energy": "O 55%, Mn 41%"}, {"frequency_cm-1": 315, "symmetry": "Bu (⊥ b)", "relative_intensity": 23, "raman_active": false, "kinetic_energy": "O 72%, Mn 21%"}, {"frequency_cm-1": 330, "symmetry": "Ag", "relative_intensity": null, "raman_active": true, "kinetic_energy": "Mn 83%, O 15%"}, {"frequency_cm-1": 348, "symmetry": "Bg", "relative_intensity": null, "raman_active": true, "kinetic_energy": "Mn 83%, O 17%"}, {"frequency_cm-1": 375, "symmetry": "Au (∥ b)", "relative_intensity": 6, "raman_active": false, "kinetic_energy": "O 89%"}, {"frequency_cm-1": 384, "symmetry": "Bu (⊥ b)", "relative_intensity": 4, "raman_active": false, "kinetic_energy": "O 99%"}, {"frequency_cm-1": 407, "symmetry": "Au (∥ b)", "relative_intensity": 4, "raman_active": false, "kinetic_energy": "O 100%", "motion": "stretches Mn–O"}, {"frequency_cm-1": 409, "symmetry": "Bg", "relative_intensity": null, "raman_active": true, "kinetic_energy": "O 97%"}, {"frequency_cm-1": 413, "symmetry": "Ag", "relative_intensity": null, "raman_active": true, "kinetic_energy": "O 98%"}, {"frequency_cm-1": 426, "symmetry": "Bu (⊥ b)", "relative_intensity": 0, "raman_active": false, "kinetic_energy": "O 93%"}, {"frequency_cm-1": 447, "symmetry": "Ag", "relative_intensity": null, "raman_active": true, "kinetic_energy": "O 91%"}, {"frequency_cm-1": 485, "symmetry": "Bu (⊥ b)", "relative_intensity": 36, "raman_active": false, "kinetic_energy": "O 99%", "motion": "stretches Mn–O"}, {"frequency_cm-1": 497, "symmetry": "Bu (⊥ b)", "relative_intensity": 25, "raman_active": false, "kinetic_energy": "O 95%", "motion": "stretches Ta–O and Mn–O"}, {"frequency_cm-1": 497, "symmetry": "Au (∥ b)", "relative_intensity": 32, "raman_active": false, "kinetic_energy": "O 100%", "motion": "stretches Ta–O and Mn–O"}, {"frequency_cm-1": 531, "symmetry": "Bg", "relative_intensity": null, "raman_active": true, "kinetic_energy": "O 100%", "motion": "stretches Ta–O and Mn–O"}, {"frequency_cm-1": 541, "symmetry": "Ag", "relative_intensity": null, "raman_active": true, "kinetic_energy": "O 98%", "motion": "stretches Ta–O and Mn–O"}, {"frequency_cm-1": 589, "symmetry": "Bu (⊥ b)", "relative_intensity": 28, "raman_active": false, "kinetic_energy": "O 97%", "motion": "stretches Mn–O"}, {"frequency_cm-1": 783, "symmetry": "Ag", "relative_intensity": null, "raman_active": true, "kinetic_energy": "O 98%", "motion": "stretches Ta–O and Mn–O"}]}}, "ground_state": {"method": "r²SCAN+U", "program": "dft", "energy_above_hull_meV_per_atom": 36, "magnetic_order": "antiferromagnetic"}, "notes_on_the_results": {"notes": ["In r²SCAN+U (U = 1.7 eV on Mn), a Born charge on O is over +5 e in one direction, as in very few of our runs. So the electrons may be near an instability, and these values far off.", "The mode at 300i cm⁻¹ would give the strongest line if its frequency were real. No line or strength counts as a value, since the structure is unstable.", "The Born charges, as means over directions and each element's atoms, are 2.77 for Ba, 4.12 for Mn, 8.77 for Ta and −2.81 for O. A line's dipole needn't follow from the mean Born charges, since their principal values run from 1.63 to 5.40 for Mn and from −7.81 to 5.11 for O.", "An imaginary frequency means that in r²SCAN+U the crystal would distort along that vibration. Moving the atoms along the vibration at 300i cm⁻¹ would lower the space group to Cm.", "The remaining notes are on the crystal's structure and ground state.", "The crystal's relaxation began in space group P-3m1 with 15 atoms in the primitive cell, and didn't keep that symmetry.", "Against the structure on which the magnetic orders were first compared, the lowest one's relaxation strains the crystal by up to 3.4% and shifts atoms by up to 0.09 Å."]}, "run_times": {"this_property": ["r²SCAN+U finite-difference Γ-point phonons with their ground state (30 atoms, 72 k-points, spin-polarised): 11 min on 16 vCPUs (AMD EPYC).", "r²SCAN+U single point with Berry-phase polarisation, 28 runs (30 atoms, 168 k-points, spin-polarised): 60 s to 4.3 min each on 16 vCPUs, summing to 59 min.", "HSE06 single point (30 atoms, 24 k-points, spin-polarised): 94 s on 16 vCPUs (Intel Xeon).", "HSE06 DFPT permittivity and Born charges with their ground state (30 atoms, 24 k-points, further k-points of its own for the field's response, spin-polarised): 65 min on 32 vCPUs (Intel Xeon).", "Together these used 54 vCPU-hours."]}}